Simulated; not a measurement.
{"formula": "La2O3", "space_group": "P-3m1", "property": "cell", "units": {"volume": "Å³ per atom", "a": "Å", "c": "Å"}, "notes": ["A calculated cell leaves out zero-point and thermal expansion, unless its method names them.", "The starting structure is a calculated one from the Materials Project, with 5 atoms in the primitive cell.", "A method without structure_from relaxed the crystal itself. Its time sums all of its runs on this crystal, with any search of magnetic orders. A method with structure_from starts from that ground state, whose runs its time leaves out, and so does one with relaxed_again_from, which then relaxes the crystal by its own method. Runs on elements and free atoms, which many crystals share, are mostly left out too. Machines differ, so like runs' times can differ severalfold. K-points are counted before symmetry."], "calculated": {"the local density approximation": [{"method": "LDA", "program": "our DFT code", "values": {"volume": 15.54, "a": 3.883, "c": 5.95}, "vCPU_hours": 0.023, "longest_run": "Our DFT code, LDA relaxation (5 atoms, 144 k-points, 6 steps): 4 s on 4 vCPUs (AMD EPYC)"}], "GGAs": [{"method": "AM05", "program": "VASP 6.6.1", "values": {"volume": 16.04, "a": 3.907, "c": 6.064}}, {"method": "BLYP", "program": "our DFT code", "values": {"volume": 17.33, "a": 3.976, "c": 6.332}, "vCPU_hours": 0.028, "longest_run": "Our DFT code, BLYP relaxation (5 atoms, 144 k-points, 7 steps): 5 s on 4 vCPUs (AMD EPYC)"}, {"method": "PBE", "program": "our DFT code", "values": {"volume": 16.64, "a": 3.94, "c": 6.189}, "vCPU_hours": 0.04, "longest_run": "Our DFT code, PBE single point with band energies (5 atoms, 144 k-points, bands at 101 k-points): 8 s on 4 vCPUs (Intel Xeon)"}, {"method": "PBEsol", "program": "our DFT code", "values": {"volume": 15.96, "a": 3.906, "c": 6.04}, "vCPU_hours": 0.03, "longest_run": "Our DFT code, PBEsol single point (5 atoms, 144 k-points, spin-polarised): 4 s on 4 vCPUs (AMD EPYC)"}, {"method": "revPBE", "program": "our DFT code", "values": {"volume": 16.98, "a": 3.957, "c": 6.261}, "vCPU_hours": 0.026, "longest_run": "Our DFT code, revPBE relaxation (5 atoms, 144 k-points, 7 steps): 4 s on 4 vCPUs (AMD EPYC)"}, {"method": "RPBE", "program": "our DFT code", "values": {"volume": 17.12, "a": 3.964, "c": 6.289}, "vCPU_hours": 0.028, "longest_run": "Our DFT code, RPBE relaxation (5 atoms, 144 k-points, 7 steps): 5 s on 4 vCPUs (AMD EPYC)"}, {"method": "PBEsol, at 300 K with vibrations, on the crystal relaxed again in that", "program": "Our DFT code; the learned potential PET-MAD; the learned potential PET-OMat", "relaxed_again_from": "r²SCAN", "calculation": "quasi-harmonic phonons", "notes": ["Learned potentials only chose its wavevectors and screened its stability."], "values": {"volume": 16.2}, "details": {"volume": "and 15.96 without them"}, "vCPU_hours": 0.91, "longest_run": "Our DFT code, PBEsol single point (20 atoms, 36 k-points): 50 s on 4 vCPUs (Intel Xeon)"}], "GGAs with dispersion forces": [{"method": "BEEF-vdW", "program": "VASP 6.6.1", "values": {"volume": 16.86, "a": 3.951, "c": 6.237}}, {"method": "optB86b-vdW", "program": "VASP 6.6.1", "values": {"volume": 16.23, "a": 3.926, "c": 6.081}}, {"method": "optB88-vdW", "program": "VASP 6.6.1", "values": {"volume": 16.46, "a": 3.937, "c": 6.131}}, {"method": "PBE+D3", "program": "our DFT code", "values": {"volume": 16.26, "a": 3.922, "c": 6.101}, "vCPU_hours": 0.03, "longest_run": "Our DFT code, PBE+D3 relaxation (5 atoms, 144 k-points, 6 steps): 4 s on 4 vCPUs (AMD EPYC)"}, {"method": "rev-vdW-DF2", "program": "VASP 6.6.1", "values": {"volume": 16.29, "a": 3.928, "c": 6.096}}, {"method": "revPBE+D3", "program": "our DFT code", "values": {"volume": 16.26, "a": 3.923, "c": 6.101}, "vCPU_hours": 0.037, "longest_run": "Our DFT code, revPBE+D3 single point with band energies (5 atoms, 144 k-points, bands at 21 k-points): 8 s on 4 vCPUs (Intel Xeon)"}, {"method": "rVV10", "program": "VASP 6.6.1", "values": {"volume": 16.85, "a": 3.961, "c": 6.199}}, {"method": "vdW-DF-cx", "program": "VASP 6.6.1", "values": {"volume": 16.03, "a": 3.916, "c": 6.034}}, {"method": "vdW-DF2", "program": "VASP 6.6.1", "values": {"volume": 17.64, "a": 4.003, "c": 6.357}}, {"method": "vdW-DF3-opt2", "program": "VASP 6.6.1", "values": {"volume": 16.21, "a": 3.924, "c": 6.078}}], "meta-GGAs": [{"method": "LAK", "program": "VASP 6.6.1", "values": {"volume": 16.99, "a": 3.959, "c": 6.257}}, {"method": "MS2", "program": "VASP 6.6.1", "values": {"volume": 16.15, "a": 3.916, "c": 6.079}}, {"method": "revTPSS", "program": "VASP 6.6.1", "values": {"volume": 16.29, "a": 3.939, "c": 6.064}}, {"method": "r²SCAN", "program": "our DFT code", "values": {"volume": 16.43, "a": 3.935, "c": 6.126}, "vCPU_hours": 0.032, "longest_run": "Our DFT code, r²SCAN single point (5 atoms, 450 k-points): 6 s on 4 vCPUs (Intel Xeon Platinum 8259CL)"}, {"method": "r²SCAN", "program": "VASP 6.6.1", "values": {"volume": 16.41, "a": 3.935, "c": 6.119}}, {"method": "r²SCAN+D3", "program": "our DFT code", "values": {"volume": 16.26, "a": 3.928, "c": 6.084}, "vCPU_hours": 0.037, "longest_run": "Our DFT code, r²SCAN+D3 relaxation (5 atoms, 144 k-points, 6 steps): 5 s on 4 vCPUs (AMD EPYC)"}, {"method": "r²SCAN+D4", "program": "our DFT code", "values": {"volume": 16.3, "a": 3.929, "c": 6.097}, "vCPU_hours": 0.049, "longest_run": "Our DFT code, r²SCAN+D4 single point with band energies (5 atoms, 144 k-points, bands at 101 k-points): 10 s on 4 vCPUs (Intel Xeon)"}, {"method": "r²SCAN+rVV10", "program": "our DFT code", "values": {"volume": 16.24, "a": 3.929, "c": 6.075}, "vCPU_hours": 0.048, "longest_run": "Our DFT code, r²SCAN+rVV10 single point with band energies (5 atoms, 144 k-points, bands at 101 k-points): 13 s on 4 vCPUs (AMD EPYC 7R43)"}, {"method": "SCAN", "program": "VASP 6.6.1", "values": {"volume": 16.29, "a": 3.921, "c": 6.118}}, {"method": "r²SCAN, at 300 K with vibrations", "program": "Our DFT code; the learned potential PET-MAD; the learned potential PET-OMat", "structure_from": "r²SCAN", "calculation": "quasi-harmonic phonons", "notes": ["Learned potentials only chose its wavevectors and screened its stability."], "values": {"volume": 16.67}, "details": {"volume": "and 16.43 without them"}, "vCPU_hours": 1.0, "longest_run": "Our DFT code, r²SCAN single point (20 atoms, 36 k-points): 59 s on 4 vCPUs (Intel Xeon)"}], "hybrid functionals": [{"method": "B3LYP", "program": "our DFT code", "values": {"volume": 16.94, "a": 3.952, "c": 6.264}, "vCPU_hours": 0.14, "longest_run": "Our DFT code, B3LYP single point with band energies (5 atoms, 75 k-points, bands at 5 k-points): 11 s on 16 vCPUs (Intel Xeon)"}, {"method": "HSE06", "program": "our DFT code", "values": {"volume": 16.34, "a": 3.92, "c": 6.138}, "vCPU_hours": 0.1, "longest_run": "Our DFT code, HSE06 relaxation (5 atoms, 48 k-points, 4 steps): 8 s on 16 vCPUs (Intel Xeon 6975P-C)"}, {"method": "HSE06+D3", "program": "our DFT code", "values": {"volume": 15.79, "a": 3.895, "c": 6.009}, "vCPU_hours": 0.13, "longest_run": "Our DFT code, r²SCAN+rVV10 single point with band energies (5 atoms, 144 k-points, bands at 44 k-points): 9 s on 4 vCPUs (Intel Xeon)"}, {"method": "HSEsol", "program": "our DFT code", "values": {"volume": 15.9, "a": 3.897, "c": 6.047}, "vCPU_hours": 0.22, "longest_run": "Our DFT code, HSEsol relaxation (5 atoms, 48 k-points, 6 steps): 24 s on 16 vCPUs (AMD EPYC)"}, {"method": "PBE0", "program": "our DFT code", "values": {"volume": 16.34, "a": 3.921, "c": 6.137}, "vCPU_hours": 0.1, "longest_run": "Our DFT code, PBE0 relaxation (5 atoms, 48 k-points, 4 steps): 9 s on 16 vCPUs (Intel Xeon)"}, {"method": "r²SCAN0", "program": "our DFT code", "values": {"volume": 16.28, "a": 3.921, "c": 6.112}, "vCPU_hours": 0.13, "longest_run": "Our DFT code, r²SCAN0 relaxation (5 atoms, 48 k-points, 5 steps): 14 s on 16 vCPUs (AMD EPYC)"}, {"method": "r²SCANh", "program": "our DFT code", "values": {"volume": 16.38, "a": 3.929, "c": 6.123}, "vCPU_hours": 0.13, "longest_run": "Our DFT code, r²SCANh relaxation (5 atoms, 48 k-points, 4 steps): 10 s on 16 vCPUs (Intel Xeon)"}]}, "without_a_value": [{"methods": ["OFR2 in VASP"], "why": "Our set-up doesn't run it."}, {"methods": ["AFQMC on the volume, on r²SCAN in our DFT code"], "why": "Our set-up doesn't run it: AFQMC isn't set up for La, for want of an atomic dataset with which its Hartree–Fock and RPA parts are known to be sound."}]}